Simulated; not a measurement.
{"formula": "IrTe2", "space_group": "C2/m", "property": "vacancy", "of": {"defect": "Ir vacancy", "site": ["Ir", "2a", 0, 0, 0], "charge": 0}, "method": {"name": "r²SCAN supercell, relaxed in a fixed cell", "program": "dft", "known_error": "In 25 pure metals the vacancy's energy was 0.3 eV from the measured one on average and up to 1.1 eV off; no alloy or metallic compound was checked, and of magnetic compounds only two oxides, whose O vacancies were 0.3 and 0.9 eV too high."}, "notes": ["It is in a supercell of 54 atoms that repeats every 10.8 Å.", "In the compound the chemical potential of Ir is at most its element's, and wherever it is lower, the vacancy costs less by as much.", "An element's sites are numbered in the order in which the structure lists them.", "The values leave out spin–orbit coupling."], "values": {"formation_energy_with_its_atom_put_in_its_element_eV": 1.27, "the_same_with_no_atom_moved_eV": 1.48, "element_as": "fcc Ir (space group Fm-3m)", "change_of_net_moment_muB": 0.0}, "structure": {"cell": {"a": 20.057, "b": 4.028, "c": 5.405, "beta": 90.35}, "sites": [["Ir", "2a", 0, 0, 0], ["Ir", "4i", 0.3406, 0, 0.5025], ["Te", "4i", 0.1209, 0, 0.2132], ["Te", "4i", 0.2193, 0, 0.7376], ["Te", "4i", 0.4558, 0, 0.2785]], "relaxed_in": "r²SCAN", "starting_structure": "a calculated one from the Materials Project"}, "ground_state": {"method": "r²SCAN", "program": "dft", "energy_above_hull_meV_per_atom": 0, "magnetic_order": "none"}, "notes_on_the_results": {"notes": ["Of the sites that DFT relaxed, the cheapest is Ir1.", "Relaxing moves the nearest atoms: 6 Te by 0.04 Å inwards on average.", "A learned potential (PET-OMat) gave DFT its first guesses, and found no other low minimum by pushing the atoms around this vacancy. Also relaxed: Ir2, 0.26 eV higher (its largest move is Te's 0.23 Å). That comparison is only on the relaxation's coarser k-points."]}, "run_times": {"this_property": ["The learned potential PET-OMat, relaxations of a supercell with a vacancy (53 atoms, 2 defect positions): 48 s on 16 vCPUs (AMD EPYC).", "r²SCAN relaxation in a fixed cell, 3 runs (18 k-points): from 62 s (54 atoms, 6 steps) to 2.8 min (53 atoms, 5 steps) on 16 vCPUs (Intel Xeon), summing to 5.1 min.", "r²SCAN single point, 8 runs: from 31 s (53 atoms, 18 k-points) to 2.7 min (53 atoms, 135 k-points) on 16 vCPUs (Intel Xeon), summing to 13 min.", "r²SCAN single point (9 atoms, 108 k-points): 45 s on 4 vCPUs (Intel Xeon).", "Together these used 5.0 vCPU-hours.", "Its runs, timed or not, include those on the perfect crystal, but not any shared ones behind its element's energy."]}}